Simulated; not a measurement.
{"title": "O in place of N, by its depth in GaN(0001)-2×2 with Ga adatoms", "sort": "surface segregation", "process": "epitaxy on GaN from the vapour, or its doping, pretreatment or contamination", "equation": "O (deep) + N (shallow) → O (shallow) + N (deep)", "surface": "GaN(0001)-2×2 with Ga adatoms: the face that ends in Ga, with one adatom over a second-layer atom (the T4 site) and one rest atom in each 2×2 unit. It is clean.", "series": [{"series": "surface segregation, as the dopant changes (its sublattice: anion sites; crystal: GaN; face: (0001)-2×2 with metal adatoms; cover: none)", "what_changes": "the dopant", "here": "O"}, {"series": "surface segregation, as the crystal changes (dopant: O; its sublattice: anion sites; face: (0001)-2×2 with metal adatoms; cover: none)", "what_changes": "the crystal", "here": "GaN"}, {"series": "surface segregation, as the face changes (dopant: O; its sublattice: anion sites; crystal: GaN; cover: none)", "what_changes": "the face", "here": "(0001)-2×2 with metal adatoms"}], "method": {"slab": "The slab has 10 atomic layers, and was built at the bulk's r²SCAN+rVV10 lattice constants. Its lowest two layers are held, as is the underside's ending of H on three dangling bonds in four and BF₃ on the fourth. The top's reconstruction and cover were chosen, and weren't tested against others. The dopant was relaxed from the lattice's sites, and from those with four neighbours in the lattice also with one bond stretched. No other form, such as an interstitial, was searched for. For this record DFT relaxed all but the 45 held atoms of the slab's 144 (Ga₆₃B₃N₅₉H₉OF₉), in a periodic cell of 11.01 by 11.01 Å at 120° (1.05 nm²) that is 27.5 Å high.", "dft": "Plane-wave PAW DFT in our DFT code, with a cutoff of 570 eV (around which the plane waves fade out), a 2×2 mesh of k-points shifted from Γ by 0.5 and 0.5 of a step, Gaussian smearing of 0.02 eV and a dipole correction. Structures were converged on r²SCAN+rVV10's own forces, to 0.03 eV/Å unless a doubt says otherwise, by our optimiser, in which a learned potential only chooses the next point. Each energy is then a single point with a search for lower electronic states, magnetic ones included. The values in HSE06-D3(BJ), rev-vdW-DF2 and RPBE are such single points on r²SCAN+rVV10's structures, and not those methods' own minima or saddles. RPBE has no dispersion term, so can put a state that dispersion binds, as it does a large adsorbed molecule, far too high. The values on a finer k-mesh are single points on the same structures.", "search": "Each slab was relaxed by DFT from the built lattice, with no search for rebuilt forms, so a lower form may exist.", "warnings": "The optimiser's points go through the program's interface for dynamics, which can warn of a trajectory's energy whenever the search jumps to an unrelated structure. A real change of electronic state at a given structure shows against its single point, and is then listed as a doubt."}, "known_errors": ["This sort of step missed our check against measurements. Against 6 measured segregation enthalpies on Si(001) and Ge(001), r²SCAN+rVV10 was off by 0.29 eV on average (53% of their mean size), and too low in 4. On the same structures the error was 0.30 eV (53%) in HSE06-D3(BJ), 0.26 eV (47%) in rev-vdW-DF2, 0.28 eV (51%) in RPBE. Of 9 differences over 0.3 eV between those cases, r²SCAN+rVV10 had the right sign in 8, and was off by 0.39 eV (72%) on average. The references are all one laboratory's, from growth that may not have reached equilibrium, and no compound was checked.", "On our structures, mostly of non-metals, VASP's single points repeated 133 of r²SCAN+rVV10's barriers to 0.008 eV on average (1% of their mean size), and 159 reaction energies to 0.012 eV (1%). A finer k-mesh moved such values by under 0.01 eV on average (under 1%), and by 0.17 eV at most.", "Segregation energies can depend more on the k-mesh than that average, where the dopant gives a carrier. A dopant can also give its carrier to the surface's own states, and its energy then needn't have levelled off by the deep reference's layer.", "Energies are electronic ones, extrapolated to no smearing, with no zero-point, thermal or entropy terms and no spin–orbit coupling. They hold for this slab and coverage, and the slab's size wasn't varied for this case."], "doubts": ["This thin slab has an unscreened field from the crystal's polarisation, which a thick film lacks. It shifts a charged dopant's energy with depth, so these values aren't a thick film's.", "Some of these results are doubtful; see the notes after them."], "values": [{"quantity": "segregation energy to the second atomic layer", "definition": "The neutral slab's energy with the O atom there, less that with it in the sixth atomic layer, so it's negative where the shallower site is favoured. There is one O atom to 105 Å² of the face, so neither state is the dilute bulk's. Where a layer has several such sites, the lowest counts. A state whose carrier was spread out was also relaxed from the structure and moments of one in which it's trapped.", "eV": {"r²SCAN+rVV10": -1.53, "HSE06-D3(BJ)": -1.75, "rev-vdW-DF2": -1.25, "RPBE": -1.29, "r²SCAN+rVV10 on a finer k-mesh": -1.55}, "agreement": "The slab's 3 methods with dispersion agree on the sign, and span 0.50 eV, or 33% of r²SCAN+rVV10's value. RPBE, without dispersion, has the same sign as r²SCAN+rVV10."}, {"quantity": "segregation energy to the fourth atomic layer", "definition": "As for the value before, at this site.", "eV": {"r²SCAN+rVV10": -0.26, "HSE06-D3(BJ)": -0.31, "rev-vdW-DF2": -0.23, "RPBE": -0.21, "r²SCAN+rVV10 on a finer k-mesh": -0.26}, "agreement": "The slab's 3 methods with dispersion agree on the sign, and span 0.08 eV, or 31% of r²SCAN+rVV10's value. RPBE, without dispersion, has the same sign as r²SCAN+rVV10."}], "notes": ["In HSE06-D3(BJ) the total moment of the state “O in the fourth atomic layer” and the state “O in the sixth atomic layer” doesn't fit the number of electrons, since levels are partly filled over the k-points. A state with a gap may lie lower in that method."], "states": {"about": "All of these are r²SCAN+rVV10's, unless a key names another method. An atom's number is its place in the cell, and a bonded neighbour is any atom within about 1.3 times the sum of the covalent radii, which at a saddle can be a mere contact. Atoms' moments are Hirshfeld's. A slab's gap and edges are those of the whole thin slab at its k-points, surface states and underside included, so they aren't the material's own. Those points omit Γ, so they can overstate even the slab's gap, and serve only to compare states. The dipole is the whole cell's, and is positive where its positive end is on top.", "each": [{"state": "O in the second atomic layer", "formula": "Ga₆₃B₃N₅₉H₉OF₉", "forms_relaxed_by_dft": 4, "bonded_neighbours_Å": {"O16": "Ga28 1.84, Ga6 2.10, Ga4 2.11, Ga1 2.11"}, "bader_charges_e": {"O16": -1.35}, "moments_muB": {"cell": 1.0, "Ga143": 0.6}, "gap_eV": {"r²SCAN+rVV10": 0.74, "HSE06-D3(BJ)": 1.13}, "band_edges_from_the_vacuum_eV": {"r²SCAN+rVV10": {"highest_filled": -4.71, "lowest_empty": -3.97}, "HSE06-D3(BJ)": {"highest_filled": -4.76, "lowest_empty": -3.63}}, "dipole_e_Å": 0.91, "positions_Å": "Ga1 3.69 0.04 19.25; Ga4 6.38 1.59 19.24; Ga6 3.69 3.14 19.24; O16 4.59 1.59 18.14; Ga28 4.59 1.59 16.30"}, {"state": "O in the fourth atomic layer", "formula": "Ga₆₃B₃N₅₉H₉OF₉", "forms_relaxed_by_dft": 5, "bonded_neighbours_Å": {"O42": "Ga54 1.99, Ga32 2.02, Ga29 2.02, Ga28 2.05"}, "bader_charges_e": {"O42": -1.35}, "gap_eV": {"r²SCAN+rVV10": 0.0, "HSE06-D3(BJ)": 0.0}, "dipole_e_Å": 0.92, "positions_Å": "Ga28 4.63 1.52 16.43; Ga29 1.78 3.20 16.46; Ga32 4.59 4.83 16.46; O42 3.66 3.19 15.73; Ga54 3.67 3.18 13.74"}, {"state": "O in the sixth atomic layer", "formula": "Ga₆₃B₃N₅₉H₉OF₉", "forms_relaxed_by_dft": 5, "bonded_neighbours_Å": {"O64": "Ga76 1.99, Ga54 2.03, Ga52 2.04, Ga49 2.04"}, "bader_charges_e": {"O64": -1.35}, "gap_eV": {"r²SCAN+rVV10": 0.0, "HSE06-D3(BJ)": 0.0}, "dipole_e_Å": 0.77, "positions_Å": "Ga49 3.63 -0.07 13.85; Ga52 6.50 1.59 13.85; Ga54 3.63 3.25 13.86; O64 4.58 1.59 13.16; Ga76 4.59 1.59 11.17"}]}, "notes_on_the_results": {"doubts": ["In the deep reference the dopant's carrier is spread out, while with the dopant in some shallower sites it's trapped on one other atom. Those values include that trapping, which a hybrid tends to favour."]}, "run_times": ["r²SCAN+rVV10 relaxation in our DFT code, with the learned potential PET-MAD choosing the steps, 15 runs (144 atoms): 387 to 1,275 s each on 16 vCPUs (AMD EPYC, Intel Xeon).", "r²SCAN+rVV10 single point in our DFT code, with a search for lower electronic states, 15 runs (144 atoms): 288 to 445 s each on 16 vCPUs (AMD EPYC, Intel Xeon).", "rev-vdW-DF2 single point in our DFT code, with a search for lower electronic states, 3 runs (144 atoms): 169 to 256 s each on 16 vCPUs (AMD EPYC).", "RPBE single point in our DFT code, with a search for lower electronic states, 3 runs (144 atoms): 213 to 259 s each on 16 vCPUs (AMD EPYC, Intel Xeon).", "HSE06-D3(BJ) single point in our DFT code, with a search for lower electronic states, 3 runs (144 atoms): 30 to 33 s each on one H200.", "r²SCAN+rVV10 single point in our DFT code, with a search for lower electronic states, 3 runs (144 atoms): 349 to 511 s each on 60 vCPUs (AMD EPYC)."]}